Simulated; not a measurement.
{"what": "Modifying a surface, as before an etch: added H, on bare bixbyite In₂O₃(111)", "coverage": "4 H atoms in the cell, which is 2.3 per nm², or 4 for each (1×1) cell of the unreconstructed face", "series": "The coverage changes, through 4, 8, 12, 18, 24 and 36 in the cell.", "method": "Plane-wave PAW DFT in our DFT code, with a smooth cutoff centred on 570 eV, a Γ-centred 2×2 mesh, a dipole correction, and Gaussian smearing of 0.02 eV, extrapolated to zero. Slabs and gases were relaxed in r²SCAN+rVV10. RPBE, rev-vdW-DF2 and HSE06 are single points on the r²SCAN+rVV10 structures and lattice, and of those only rev-vdW-DF2 has dispersion. The cell keeps the untreated lattice, so a modified layer can be strained. Energies have no zero-point, thermal or spin–orbit terms, and none is a barrier. Each slab's energy had a search for lower electronic states, spin-polarised ones included (a lighter one in HSE06). Each gas is the lowest of a few shapes, in each functional's own lowest spin, which needn't be the measured ground state.", "starting_surface": "In₄₈O₇₂, over 177.7 Å². The slab was cut from the bulk crystal, with 3 trilayers, of which the lowest is held. Its back is bare and relaxed.", "search": "Basin hopping with short anneals, on the learned potentials PET-MAD-XS and PET-MAD-S (1.6), which have no spin, tried 5,257 structures, with the added atoms on the surface, in its bonds and beneath it. The surface's own atoms could move, but none was added or lost. A structure didn't count if a molecule had come off (but for a hydride that hydrogen bonds hold), if two like added atoms had bonded, if one lay among the held atoms, or if it stood over 6 Å above the starting top. DFT calculated 16 of them and relaxed 12, with PET-MAD-S choosing the optimiser's steps. The lowest in this cell needn't be the real surface's form, nor one that it can reach.", "known_errors": "This surface's values haven't been checked against measurements. On elemental metals, r²SCAN+rVV10 overbound 14 measured adatoms by a mean 12% of their bonds (0.41 eV), and RPBE erred by 5%. Against nine measured enthalpies of reactions among main-group gases, the bare electronic energies were off by a mean 2% (0.16 eV) in r²SCAN+rVV10, 8% in RPBE, 5% in rev-vdW-DF2 and 2% in HSE06. Against four of tungsten's fluorides, which also lack spin–orbit coupling, r²SCAN+rVV10 overbound by a mean 7% (0.9 eV). Removal energies haven't been checked against measurements, and aren't etch rates. They can jump by several eV between coverages, with how well the hole heals. Of about 1,600 whose remaining atoms another calculation also reached, a fifth were over 10% lower with the rest in its lowest known form. RPBE's removal energies can be far below the others'. In one test each on Si, TiN and HfO₂, relaxing the slabs in RPBE at its own volume raised them by 1, 5 and 19% (up to 0.65 eV), which closed under a fifth of that difference. A second search, twice as hard and from another seed, ended over 0.05 eV a cell above or below the first in 3 of 78 plain overlayers, and in 33 of 76 rebuilt layers. Those 33 differed by a median 3% of the mean reaction energy (0.04 eV), and four by over 10%. On the same structures and one k-point, VASP differed from our DFT code by a mean 0.7% in both 173 reaction energies (0.01 eV) and 100 removal energies (0.03 eV).", "doubts": ["Some of these results are doubtful; see the notes after them."], "lowest_structure_in_r²SCAN+rVV10": "The added atoms lie on the surface, and break none of its back bonds.", "reaction_energies_eV (negative is downhill)": [{"reaction": "1/2 H₂(g) → H(surface)", "mean_from_the_starting_surface": {"r²SCAN+rVV10": -0.6, "RPBE": -0.48, "rev-vdW-DF2": -0.63, "HSE06": -0.54}, "methods_on_its_sign": "they agree"}, {"reaction": "H(g) → H(surface)", "mean_from_the_starting_surface": {"r²SCAN+rVV10": -2.93, "RPBE": -2.77, "rev-vdW-DF2": -3.06, "HSE06": -2.81}, "methods_on_its_sign": "they agree"}], "taking_off_an_atom": {"about": "The energy to take one atom of the surface into the gas, alone or with ligands from within 5 Å. PET-MAD-S ranked up to 12 unlike atoms that have enough within that reach, mostly with only their own and the nearest others, and DFT relaxed what the easiest of those left behind. That had no further search, so each value is an upper bound on its reaction's energy in this cell. A lone atom was taken from a modified site. Bonds and moves are net changes, since a like atom can drop into the hole. Only these products were tried.", "from_this_surface": [{"leaves_as": "H₂O(g)", "its_unpaired_electrons_in_r²SCAN+rVV10": 0, "energy_eV": {"r²SCAN+rVV10": 1.68, "RPBE": 0.6, "rev-vdW-DF2": 1.11, "HSE06": 1.27}, "methods_on_the_sign": "they agree", "bonds_cut": {"In–O": 3, "In–H": 1}, "its_ligands": "It had 1 of its 2 ligands, and took 1 from other atoms.", "atoms_tried": 12, "largest_move_of_the_rest_Å": 0.24, "doubts": ["Some of these results are doubtful; see the notes after them."], "notes_on_the_results": {"doubts": ["In r²SCAN+rVV10, aligned at the held atoms, its highest filled level lies at +0.5 eV from the starting surface's lowest empty one, so electrons have probably gone into the conduction band. The step to the next level is then no true gap, and the energy may depend more than usual on the cell, the mesh and the functional.", "In HSE06 the program warned of: gap may close."]}}]}, "the_modified_layer": {"about": "All in r²SCAN+rVV10, as means over each group. For the surface's own atoms, two numbers are the values before and after the modification. Bonds are judged by distance. A back bond joins two of the starting surface's atoms, other than H and terminal groups, and counts as broken once it's 25% longer or another atom has gone into it. ICOHP (more negative for a stronger covalent bond, and not a bond energy) and the bond order ICOBI come from our DFT code's own, still provisional projection, and compare only between bonds of the same elements. Bader's charges are left out where their basins are in doubt. Löwdin's depend on the projection, and show only trends.", "added_atoms": [{"atoms": "3 H, bonded to 1 O", "height_over_those_Å": 0.94, "Bader_charge_e": 0.58, "Löwdin_charge_e": 0.4, "H–O": {"length_Å": 0.964, "ICOHP_eV": -9.27, "ICOBI": 0.82}}, {"atoms": "1 H, bonded to 1 In", "height_over_those_Å": 1.6, "Bader_charge_e": -0.4, "Löwdin_charge_e": -0.18, "H–In": {"length_Å": 1.75, "ICOHP_eV": -5.1, "ICOBI": 0.8}}], "lowest_and_highest_added_atom_over_the_starting_top_Å": [0.7, 1.08], "mean_distance_to_the_nearest_like_added_atom_Å": {"H": 3.01}, "the_surface's_atoms": [{"atoms": "1 In, bonded to 1 H of the added atoms", "rise_Å": 0.28, "Bader_charge_e": [1.89, 1.73], "change_of_Löwdin_charge_e": -0.24, "back_bonds_an_atom": {"before": 5.0, "kept": 5.0}, "kept_back_bonds": {"to": "O", "length_Å": [2.144, 2.275], "ICOHP_eV": [-3.87, -2.93], "ICOBI": [0.486, 0.357]}}, {"atoms": "3 O, bonded to 1 H of the added atoms", "rise_Å": 0.13, "Bader_charge_e": [-1.24, -1.26], "change_of_Löwdin_charge_e": 0.06, "back_bonds_an_atom": {"before": 3.0, "kept": 3.0}, "kept_back_bonds": {"to": "In", "length_Å": [2.136, 2.313], "ICOHP_eV": [-4.16, -2.56], "ICOBI": [0.535, 0.306]}}], "broken_back_bonds_in_the_cell": 0}, "levels_eV": {"about": "The edges are the highest filled and lowest empty levels on the mesh, from the vacuum over the top face. The whole slab's are often states of its untreated back. They are a thin slab's, which may be surface states, and aren't the bulk's ionisation energy or electron affinity.", "edges": {"r²SCAN+rVV10": {"before": {"whole_slab": [-6.5, -5.09]}, "after": "little or no gap, with the Fermi level at -3.74"}, "HSE06": {"before": {"whole_slab": [-7.18, -4.8]}, "after": "little or no gap, with the Fermi level at -3.52"}}, "rise_of_the_vacuum_level_over_the_held_atoms'_potential": {"r²SCAN+rVV10": -0.81, "RPBE": -0.78, "rev-vdW-DF2": -0.81, "HSE06": -0.79}}, "other_structures": {"others_that_r²SCAN+rVV10_relaxed_to_within_0.01_to_0.2_eV_a_cell": 1, "some_with_other_sites_or_bonds (which needn't be the next lowest)": [{"r²SCAN+rVV10_energy_above_this_one_eV_a_cell": 0.43, "added_atoms": "4 H bonded to 1 O. Broken bonds of the surface's own: 3."}]}, "structure": {"about": "Relaxed in r²SCAN+rVV10, in Cartesian Å, and without its 58 deepest atoms.", "cell": [[14.324, 0.0, 0.0], [-7.162, 12.405, 0.0], [0.0, 0.0, 27.0]], "added": ["H 5.61 11.19 11.02", "H -5.45 11.44 10.99", "H 3.01 12.20 10.86", "H 10.91 2.87 10.65"], "others": ["O 5.61 11.28 10.07", "O -5.50 11.37 10.03", "O 0.03 1.95 9.91", "O 10.82 2.51 9.76", "O 3.62 1.82 9.62", "O 6.94 8.32 9.59", "O 8.96 4.98 9.54", "O 6.91 2.12 9.53", "O 5.51 5.28 9.51", "O 3.83 8.22 9.48", "O -1.92 4.95 9.48", "O -1.87 11.59 9.47", "In 10.83 0.07 9.26", "In 5.14 3.21 9.10", "In 7.33 6.29 9.09", "In 8.79 2.94 9.04", "In 1.80 2.72 8.98", "In 14.27 0.06 8.96", "In 8.62 9.41 8.89", "In 3.68 6.23 8.86", "In 7.09 0.08 8.86", "In 10.73 6.06 8.86", "In -1.50 2.99 8.79", "In 5.36 9.46 8.75", "In -3.72 12.30 8.74", "In -1.74 9.65 8.67", "In 2.10 9.09 8.66", "In -0.32 6.06 8.65", "O -1.92 7.57 8.62", "O 1.56 6.96 8.61", "O 0.39 10.30 8.61", "O 3.23 4.20 8.34", "O 9.06 0.83 8.32", "O 9.20 7.46 8.31", "O -3.89 10.17 8.15", "O 3.59 10.66 8.14", "O 0.35 4.02 8.10", "O 12.44 0.91 8.06", "O 7.13 10.58 7.89", "O 1.64 0.85 7.88", "O 5.52 3.10 7.00", "O 7.08 6.07 6.99", "O 8.86 3.27 6.97", "O 6.84 0.06 6.73", "O 3.80 6.46 6.73", "O 10.87 5.86 6.72", "O -1.94 3.36 6.64", "O 5.20 9.03 6.57", "O -3.24 12.38 6.57", "O -1.58 9.53 6.53", "O 1.89 9.01 6.52", "O -0.30 6.27 6.51", "In 3.79 4.28 6.19", "In 8.72 1.16 6.18", "In 8.97 6.96 6.17", "In 0.30 10.45 6.12", "In -2.04 7.43 6.12", "In 1.74 6.92 6.12", "In 3.58 10.34 5.98", "In -3.57 10.33 5.97", "In 0.00 4.13 5.97", "In 7.15 4.14 5.95"]}, "notes_on_the_results": {"doubts": ["It has little or no gap in r²SCAN+rVV10, and the mesh was chosen for a slab with one.", "In r²SCAN+rVV10, aligned at the held atoms, its highest filled level lies at +0.5 eV from the starting surface's lowest empty one, so electrons have probably gone into the conduction band. The step to the next level is then no true gap, and the energy may depend more than usual on the cell, the mesh and the functional.", "In HSE06 the program warned of: gap may close."]}, "run_times": ["r²SCAN+rVV10 relaxation of the starting surface in our DFT code, with other functionals' single points (120 atoms): 1,735 s on 16 vCPUs (Intel Xeon).", "r²SCAN+rVV10 relaxations of a gas in our DFT code, with other functionals' single points, 3 runs (1 to 3 atoms): 29 to 800 s each on 8 vCPUs (AMD EPYC).", "relaxations with the treatment undone, on the learned potential PET-MAD-S (1.6): 45 s on 16 vCPUs (AMD EPYC 9755).", "HSE06 single points in our DFT code, from r²SCAN+rVV10's states, 2 runs (120 to 124 atoms): 53 to 76 s each on one H200.", "basin hopping on the learned potentials PET-MAD-XS and PET-MAD-S (1.6), 2 runs (124 atoms): 1,626 to 3,121 s each on 16 vCPUs (AMD EPYC).", "r²SCAN+rVV10 relaxations of a coverage's candidates in our DFT code, with other functionals' single points (124 atoms): 5,343 s on 16 vCPUs (AMD EPYC).", "r²SCAN+rVV10 relaxations of the surfaces that products leave behind, in our DFT code, with other functionals' single points (121 atoms): 2,512 s on 16 vCPUs (AMD EPYC)."]}